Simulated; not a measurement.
{"formula": "MnNb3S6", "space_group": "P6_322", "property": "relaxed structure and formation energy", "method": {"name": "r²SCAN", "program": "dft", "known_error": "On magnetic metals in our tests, it missed measured formation enthalpies by 0.08 eV per atom and volumes by 2% on average. Its competing phases and elements may have used one too. Put on one zero, their energies agreed within 0.13 meV per atom in nine of ten, but about one magnetic run in fifty ended in another state."}, "notes": ["A learned potential took the relaxation's first steps, and DFT finished it. No distortion of lower symmetry was looked for, except any that an order of spins or orbitals brings, so the crystal may be unstable against one.", "The hull is built from a list of measured and predicted phases of these elements, in the same method. Most of those were relaxed by a learned potential and then loosely by DFT, which in a few left the potential's cell as it was.", "In our tests the cohesive energies of 22 transition metals missed by 0.4 eV per atom on average, and a compound carries its elements' errors in proportion.", "The states at the Fermi level are averaged over about 0.1 eV.", "A label such as Nb1 counts that element's sites, in the structure's order.", "Our list of phases has no other structure of this formula, so none was compared.", "Without a U, r²SCAN can turn an insulating sulfide or selenide with moments into a metal, as r²SCAN did GaV₄S₈ in our tests, though most such metals had no gap in HSE06 either.", "r²SCAN can give a metal moments that are too large, or that the real one lacks, and can choose the wrong order."], "values": {"formation_energy_eV_per_atom": -1.321, "energy_above_hull_meV_per_atom": 0, "cohesive_energy_eV_per_atom": 5.35, "band_gap_eV": 0.0, "states_at_fermi_level_per_eV_per_atom": 0.33, "unenhanced_sommerfeld_coefficient_mJ_per_K2_per_mol_of_atoms": 0.78, "density_g_per_cm3": 4.73, "volume_Å3_per_atom": 18.45, "magnetic_order": "ferromagnetic", "kind_of_order_is_decided_in_this_method": true, "net_moment_μB_per_formula_unit": 4.29, "dimensions_of_bonding": 3, "is_polar": false, "nearest_neighbours_Å": {"Nb–S": 2.48, "Mn–S": 2.51}, "neighbours": {"Mn": "6 S at 2.51 Å and 2 Nb at 3.16 Å [MnS₆ octahedron, angles 85 to 96°]", "Nb1": "6 S at 2.48 Å and 6 Nb at 3.36 Å [NbS₆ trigonal prism]", "Nb2": "6 S (3 at 2.48 and 3 at 2.51 Å), 1 Mn at 3.16 Å and 6 Nb at 3.36 Å [NbS₆ trigonal prism]", "S": "3 Nb (2 at 2.48 and 1 at 2.51 Å) and 1 Mn at 2.51 Å"}, "lowest_mixture_of_other_formulas": [{"formula": "MnNb4S8", "space_group": "P6_3/mmc", "share_of_atoms": 0.65, "formation_energy_eV_per_atom": -1.306, "structure_is_from": "the Materials Project"}, {"formula": "MnNb2S4", "space_group": "Pnnm", "share_of_atoms": 0.35, "formation_energy_eV_per_atom": -1.302, "structure_is_from": "our own calculations"}], "energy_above_that_mixture_meV_per_atom": -17}, "measured": ["The measured magnetic order is ferromagnetic, at low temperature (quoted by Battaglia et al., arXiv:cond-mat/0611215, 2006).", "The measured Curie temperature is 40 K (quoted by Battaglia et al., arXiv:cond-mat/0611215, 2006).", "A real order can be non-collinear, or repeat over a longer distance than any of the few arrangements that are calculated.", "Measured: band gap 0 eV (metallic, no gap).", "Measured: density 4.78 g/cm³ (X-ray)."], "structure": {"cell": {"a": 5.822, "c": 12.567}, "sites": [["Mn", "2c", "1/3", "2/3", 0.25], ["Nb", "2a", 0, 0, 0], ["Nb", "4f", "1/3", "2/3", 0.5014], ["S", "12i", 0.0015, 0.3325, 0.6239]], "relaxed_in": "r²SCAN", "before_relaxation": {"source": "a calculated one from the Materials Project", "space_group": "P6_322", "cell": {"a": 5.843, "c": 12.565}, "sites": [["Mn", "2c", "1/3", "2/3", 0.25], ["Nb", "2a", 0, 0, 0], ["Nb", "4f", "1/3", "2/3", 0.5012], ["S", "12i", 0.0019, 0.3329, 0.6245]]}}, "notes_on_the_results": {"notes": ["Through its 6 S, Mn shares faces with 2 Nb, and corners with 12 Nb. Through its 6 S, Nb1 shares edges with 6 Nb, and corners with 6 Mn. Through its 6 S, Nb2 shares a face with 1 Mn, edges with 6 Nb, and corners with 3 Mn.", "The formation energy is relative to antiferromagnetic δ-Mn (lower in r²SCAN than its usual form), bcc Nb and orthorhombic S₈.", "The relaxed crystal is itself among the listed phases, one from the Materials Project, and the Materials Project or the COD lists a sample in its space group."]}, "run_times": {"relaxation_and_ground_state": ["r²SCAN single point, 2 runs (20 atoms, spin-polarised): 13 s (75 k-points, light settings) and 19 s (32 k-points) on 4 vCPUs (AMD EPYC).", "r²SCAN single point, 11 runs (spin-polarised): from 9 s (20 atoms, 196 k-points, light settings) to 66 s (40 atoms, 162 k-points) on 16 vCPUs (AMD EPYC), summing to 6.1 min.", "r²SCAN relaxation, 3 runs (20 atoms, spin-polarised): from 27 s to 57 s (both of those: 147 k-points, 6 steps) on 16 vCPUs (AMD EPYC), summing to 2.3 min.", "r²SCAN single point with band energies (20 atoms, 324 k-points, bands at 84 k-points, spin-polarised): 56 s on 16 vCPUs (AMD EPYC).", "Together these used 2.5 vCPU-hours."]}}